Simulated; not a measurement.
{"what": "Modifying a surface, as before an etch: added HCl, on AlN(10-10), with one NH₂ on each top Al and one H on each top N", "coverage": "6 HCl molecules in the cell, which is 6.5 per nm², or 1 for each (1×1) cell of the unreconstructed face", "series": "The coverage changes, through 1, 2, 4, 6 and 8 in the cell.", "method": "Plane-wave PAW DFT in our DFT code, with a smooth cutoff centred on 570 eV, a Γ-centred 2×2 mesh, a dipole correction, and Gaussian smearing of 0.02 eV, extrapolated to zero. Slabs and gases were relaxed in r²SCAN+rVV10. RPBE, rev-vdW-DF2 and HSE06 are single points on the r²SCAN+rVV10 structures and lattice, and of those only rev-vdW-DF2 has dispersion. The cell keeps the untreated lattice, so a modified layer can be strained. Energies have no zero-point, thermal or spin–orbit terms, and none is a barrier. Each slab's energy had a search for lower electronic states, spin-polarised ones included (a lighter one in HSE06). Each gas is the lowest of a few shapes, in each functional's own lowest spin, which needn't be the measured ground state.", "starting_surface": "Al₄₈H₃₆N₆₀, over 92.6 Å². The slab was cut from the bulk crystal, with 4 bilayers and the same ending on its back. That and the lowest 2 bilayers are held. The best arrangements from annealing with the learned potential PET-MAD-S were at most 0.01 eV lower in DFT.", "search": "Basin hopping with short anneals, on the learned potentials PET-MAD-XS and PET-MAD-S (1.6), which have no spin, tried 15,857 structures, with the added atoms on the surface, in its bonds and beneath it. The lowest structures on like materials, at a neighbouring coverage (after a further search) and with other added elements were also tried here, first on a learned potential. The structure shown was missed by this coverage's own search, and found by a further search from a neighbouring coverage's lowest. The surface's own atoms could move, but none was added or lost. A structure didn't count if a molecule had come off (but for a hydride that hydrogen bonds hold), if two like added atoms had bonded, if one lay among the held atoms, or if it stood over 6 Å above the starting top. DFT calculated 20 of them and relaxed 17, with PET-MAD-S choosing the optimiser's steps. The lowest in this cell needn't be the real surface's form, nor one that it can reach.", "known_errors": "This surface's values haven't been checked against measurements. On elemental metals, r²SCAN+rVV10 overbound 14 measured adatoms by a mean 12% of their bonds (0.41 eV), and RPBE erred by 5%. Against nine measured enthalpies of reactions among main-group gases, the bare electronic energies were off by a mean 2% (0.16 eV) in r²SCAN+rVV10, 8% in RPBE, 5% in rev-vdW-DF2 and 2% in HSE06. Against four of tungsten's fluorides, which also lack spin–orbit coupling, r²SCAN+rVV10 overbound by a mean 7% (0.9 eV). Removal energies haven't been checked against measurements, and aren't etch rates. They can jump by several eV between coverages, with how well the hole heals. Of about 1,600 whose remaining atoms another calculation also reached, a fifth were over 10% lower with the rest in its lowest known form. RPBE's removal energies can be far below the others'. In one test each on Si, TiN and HfO₂, relaxing the slabs in RPBE at its own volume raised them by 1, 5 and 19% (up to 0.65 eV), which closed under a fifth of that difference. A second search, twice as hard and from another seed, ended over 0.05 eV a cell above or below the first in 3 of 78 plain overlayers, and in 33 of 76 rebuilt layers. Those 33 differed by a median 3% of the mean reaction energy (0.04 eV), and four by over 10%. On the same structures and one k-point, VASP differed from our DFT code by a mean 0.7% in both 173 reaction energies (0.01 eV) and 100 removal energies (0.03 eV).", "lowest_structure_in_r²SCAN+rVV10": "The added atoms lie on the surface, and break none of its back bonds. Still whole: 0 of the 6 HCl. Formed, and still on the surface: 3 NH₃ (2 bonded to an atom of the surface) and 2 NH₄⁺.", "reaction_energies_eV (negative is downhill)": [{"reaction": "HCl(g) → HCl(surface, split or whole)", "mean_from_the_starting_surface": {"r²SCAN+rVV10": -1.48, "RPBE": -1.05, "rev-vdW-DF2": -1.39, "HSE06": -1.28}, "methods_on_its_sign": "they agree", "mean_from_4_to_6_in_the_cell": {"r²SCAN+rVV10": -1.28, "RPBE": -1.18, "rev-vdW-DF2": -1.23, "HSE06": -1.22}}], "taking_off_an_atom": {"about": "The energy to take one atom of the surface into the gas, alone or with ligands from within 5 Å. PET-MAD-S ranked up to 12 unlike atoms that have enough within that reach, mostly with only their own and the nearest others, and DFT relaxed what the easiest of those left behind. That had no further search, so each value is an upper bound on its reaction's energy in this cell. A lone atom was taken from a modified site. Bonds and moves are net changes, since a like atom can drop into the hole. Only these products were tried.", "from_this_surface": [{"leaves_as": "AlCl₃(g)", "its_unpaired_electrons_in_r²SCAN+rVV10": 0, "energy_eV": {"r²SCAN+rVV10": 3.85, "RPBE": 2.46, "rev-vdW-DF2": 3.65, "HSE06": 3.28}, "methods_on_the_sign": "they agree", "bonds_cut": {"Al–N": 4, "Al–Cl": 1}, "net_bonds_gained_by_the_rest": {"Al–N": 1}, "its_ligands": "It had none of its 3 ligands, and took 3 from other atoms.", "atoms_tried": 5, "largest_move_of_the_rest_Å": 5.78}, {"leaves_as": "NH₃(g)", "its_unpaired_electrons_in_r²SCAN+rVV10": 0, "energy_eV": {"r²SCAN+rVV10": 0.72, "RPBE": 0.15, "rev-vdW-DF2": 0.66, "HSE06": 0.42}, "methods_on_the_sign": "they agree", "its_ligands": "It had 3 of its 3 ligands already.", "atoms_tried": 6, "largest_move_of_the_rest_Å": 0.96}]}, "the_modified_layer": {"about": "All in r²SCAN+rVV10, as means over each group. For the surface's own atoms, two numbers are the values before and after the modification. Bonds are judged by distance. A back bond joins two of the starting surface's atoms, other than H and terminal groups, and counts as broken once it's 25% longer or another atom has gone into it. ICOHP (more negative for a stronger covalent bond, and not a bond energy) and the bond order ICOBI come from our DFT code's own, still provisional projection, and compare only between bonds of the same elements. Bader's charges are left out where their basins are in doubt. Löwdin's depend on the projection, and show only trends.", "added_atoms": [{"atoms": "3 Cl, held by hydrogen bonds alone", "Bader_charge_e": -0.79, "Löwdin_charge_e": -0.67}, {"atoms": "3 Cl, bonded to 1 Al", "height_over_those_Å": 2.07, "Bader_charge_e": -0.83, "Löwdin_charge_e": -0.31, "Cl–Al": {"length_Å": 2.162, "ICOHP_eV": -6.84, "ICOBI": 0.77}}, {"atoms": "6 H, bonded to 1 N", "height_over_those_Å": 0.38, "Bader_charge_e": 0.45, "Löwdin_charge_e": 0.35, "H–N": {"length_Å": 1.026, "ICOHP_eV": -8.59, "ICOBI": 0.82}}], "lowest_and_highest_added_atom_over_the_starting_top_Å": [-0.5, 3.52], "mean_distance_to_the_nearest_like_added_atom_Å": {"Cl": 3.7, "H": 2.23}, "the_surface's_atoms": [{"atoms": "3 Al, bonded to 1 Cl of the added atoms", "rise_Å": -0.06, "Bader_charge_e": [2.51, 2.5], "change_of_Löwdin_charge_e": -0.08, "back_bonds_an_atom": {"before": 3.0, "kept": 3.0}, "kept_back_bonds": {"to": "N", "length_Å": [1.898, 1.877], "ICOHP_eV": [-5.41, -5.51], "ICOBI": [0.58, 0.601]}}, {"atoms": "2 N, bonded to 1 H of the added atoms", "rise_Å": 0.73, "Bader_charge_e": [-1.55, -1.27], "change_of_Löwdin_charge_e": 0.19}, {"atoms": "2 lifted N, bonded to 2 H of the added atoms", "rise_Å": 3.29, "Bader_charge_e": [-1.55, -1.12], "change_of_Löwdin_charge_e": 0.4}], "broken_back_bonds_in_the_cell": 0, "held_by_hydrogen_bonds_alone": {"NH₄⁺": 2, "NH₃": 1, "Cl⁻": 3}}, "levels_eV": {"about": "The edges are the highest filled and lowest empty levels on the mesh, from the vacuum over the top face. The whole slab's are often states of its untreated back, so the upper half's take only levels with a third or more of their weight above about the starting slab's middle, and can jump by 1 eV or more as a level crosses that share. They are a thin slab's, which may be surface states, and aren't the bulk's ionisation energy or electron affinity.", "edges": {"r²SCAN+rVV10": {"before": {"whole_slab": [-5.29, -1.14], "upper_half": [-5.29, -1.14]}, "after": {"whole_slab": [-6.02, -1.87], "upper_half": [-6.02, -1.38]}}, "HSE06": {"before": {"whole_slab": [-5.93, -1.02], "upper_half": [-5.93, -1.02]}, "after": {"whole_slab": [-6.64, -1.8], "upper_half": [-6.64, -1.26]}}}, "rise_of_the_vacuum_level_over_the_held_atoms'_potential": {"r²SCAN+rVV10": 0.79, "RPBE": 0.79, "rev-vdW-DF2": 0.76, "HSE06": 0.83}}, "other_structures": {"others_that_r²SCAN+rVV10_relaxed_to_within_0.01_to_0.2_eV_a_cell": 3, "some_with_other_sites_or_bonds (which needn't be the next lowest)": [{"r²SCAN+rVV10_energy_above_this_one_eV_a_cell": 0.35, "added_atoms": "6 H bonded to 1 N; 4 Cl bonded to 1 Al; 2 Cl held by hydrogen bonds alone. Broken bonds of the surface's own: 0."}, {"r²SCAN+rVV10_energy_above_this_one_eV_a_cell": 0.75, "added_atoms": "6 H bonded to 1 N; 3 Cl held by hydrogen bonds alone; 2 Cl bonded to 1 Al; 1 Cl bonded to 1 Al, with at least one of those over 0.6 Å above it. Broken bonds of the surface's own: 3. New ones: 1."}]}, "structure": {"about": "Relaxed in r²SCAN+rVV10, in Cartesian Å, and without its 96 deepest atoms.", "cell": [[10.556, 0.0, 0.0], [-4.685, 8.773, 0.0], [0.0, 0.0, 34.0]], "added": ["H 1.73 3.18 19.56", "H -3.12 6.61 19.51", "Cl 4.49 5.03 18.68", "H 1.03 3.89 18.23", "H -2.59 5.78 18.17", "Cl -0.94 4.56 17.58", "H 5.75 3.41 17.30", "Cl 1.78 0.49 17.11", "H 0.30 1.74 15.74", "Cl 0.74 8.23 15.58", "Cl 3.24 3.92 15.57", "Cl 8.47 0.86 15.54"], "others": ["N 1.87 3.39 18.58", "N -3.33 6.42 18.54", "H 6.28 5.96 18.49", "H 2.74 3.98 18.49", "H 1.97 2.49 18.07", "H -3.31 7.32 18.02", "H 7.33 3.04 17.07", "N 6.40 2.97 16.65", "H 6.18 1.98 16.64", "H -1.89 7.56 15.96", "H 5.26 6.04 15.94", "H -0.31 3.25 15.89", "H 6.12 4.71 15.70", "H 1.28 3.02 15.64", "H -1.32 6.05 15.56", "H -2.97 6.35 15.52", "N 0.36 2.68 15.35", "N 5.97 5.65 15.33", "N -2.02 6.76 15.32", "H 6.97 3.31 14.46", "H 1.56 0.41 14.46", "H 4.26 1.95 14.41", "H 1.88 6.33 14.38", "H 4.62 7.81 14.36", "Al 5.68 5.84 13.54", "Al 8.04 1.45 13.50", "Al 0.59 8.76 13.50", "Al -2.11 7.23 13.48", "Al 2.94 4.39 13.47", "Al 0.13 3.03 13.47", "N 1.68 0.16 13.47", "N 7.14 3.10 13.46", "N 4.40 1.65 13.44", "N 2.06 6.04 13.41", "N 4.79 7.50 13.40", "N -0.71 4.62 13.38", "N 1.84 3.13 12.63", "N 6.93 0.21 12.62", "Al -2.31 4.41 12.62", "N -0.88 1.67 12.61", "N 4.59 4.60 12.61", "Al 2.72 1.47 12.60", "N -0.48 7.53 12.60", "Al 5.48 2.95 12.60", "N 7.31 6.05 12.60", "Al 0.35 5.83 12.59", "Al 0.01 0.02 12.59", "Al 3.12 7.33 12.57"]}, "run_times": ["r²SCAN+rVV10 relaxation of the starting surface in our DFT code, with other functionals' single points (144 atoms): 499 s on 16 vCPUs (AMD EPYC).", "r²SCAN+rVV10 relaxations of a gas in our DFT code, with other functionals' single points, 3 runs (2 to 4 atoms): 56 to 291 s each on 8 vCPUs (AMD EPYC).", "relaxations with the treatment undone, on the learned potential PET-MAD-S (1.6): 67 s on 16 vCPUs (AMD EPYC).", "HSE06 single points in our DFT code, from r²SCAN+rVV10's states (144 atoms): 369 s on 32 vCPUs (Intel Xeon).", "basin hopping on the learned potentials PET-MAD-XS and PET-MAD-S (1.6), 4 runs (156 atoms): 8,180 to 10,624 s each on 16 vCPUs (AMD EPYC).", "r²SCAN+rVV10 relaxations of a coverage's candidates in our DFT code, with other functionals' single points, 2 runs (156 atoms): 1,073 to 3,426 s each on 16 vCPUs (AMD EPYC, Intel Xeon 6975P-C).", "relaxations with a learned potential, and not DFT, 4 runs (156 atoms): 2 to 5 s each on one shared H100.", "r²SCAN+rVV10 relaxations of the surfaces that products leave behind, in our DFT code, with other functionals' single points (152 atoms): 1,038 s on 16 vCPUs (AMD EPYC).", "HSE06 single points in our DFT code, from r²SCAN+rVV10's states (156 atoms): 65 s on one H100."]}